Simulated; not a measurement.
{"formula": "Ba5Hg", "space_group": "C2/m", "property": "plasma frequency and Fermi velocity", "method": {"name": "r²SCAN", "program": "The DFT code and BoltzTraP2 26.3.1", "known_error": "In our tests on 28 metals, its plasma frequencies missed the measured ones by 13% in the median and were mostly too high, most of all in the magnets Fe and FeSn, at 1.7 and 2.6 times the measured."}, "notes": ["BoltzTraP2 interpolated the bands from 1926 irreducible k-points. The sums over the Fermi surface are at 300 K, without spin–orbit coupling. The plasma frequency is Drude's, unscreened. All electrons are taken to have one mean free path λ, which isn't calculated. Correlations that make electrons heavier are left out.", "These are the figures of the magnetic order that is given, and can change much with that order."], "caution": "The crystal's structure or ground state is in some doubt; see the notes after the results.", "values": {"plasma_frequency_eV": 1.5, "rms_fermi_velocity_1e5_m_per_s": 2.29, "resistivity_times_mean_free_path_1e-16_ohm_m2": 53.8, "lowest_plasma_frequency_eV": 1.22, "highest_plasma_frequency_eV": 1.9, "resistivity_times_mean_free_path_along_best_axis_1e-16_ohm_m2": 36.3, "resistivity_times_mean_free_path_along_worst_axis_1e-16_ohm_m2": 78.0}, "structure": {"cell": {"a": 15.377, "b": 4.363, "c": 10.933, "beta": 114.3}, "sites": [["Ba", "2a", 0, 0, 0], ["Ba", "4i", 0.3381, 0, 0.2283], ["Ba", "4i", 0.3743, 0, 0.6239], ["Hg", "2c", 0, 0, 0.5]], "relaxed_in": "r²SCAN", "starting_structure": "a calculated one, made by putting other elements into a structure from the Materials Project or the Crystallography Open Database and relaxing it with the learned potential PET-OMat"}, "ground_state": {"method": "r²SCAN", "program": "dft", "energy_above_hull_meV_per_atom": 14, "magnetic_order": "antiferromagnetic", "kind_of_order_is_decided_in_this_method": false}, "notes_on_the_results": {"notes": ["The plasma frequency is 1.90 eV along b, 1.30 at 2° from the normal to the bc plane and 1.22 at 2° from c, with a root mean square of 1.50. On their own k-mesh, these sums have 0.92 states per eV and atom at the Fermi level.", "The resistivity times λ is 36.3 × 10⁻¹⁶ Ω m² along b, 65.1 at 4° from the normal to the bc plane and 78.0 at 4° from c, with a harmonic mean of 53.8.", "The remaining notes are on the crystal's structure and ground state.", "The magnetic order is undecided, since the states that were compared may fill their orbitals differently. Only some starts reach its moments, and DFT often gives such a metal moments that the real one lacks, so this one's may not be real."]}, "run_times": {"this_property": ["r²SCAN single point with band energies, 10 runs (12 atoms, 144 k-points, spin-polarised): from 68 s (bands at 257 k-points) to 4.7 min (bands at 963 k-points) on 16 vCPUs, summing to 27 min.", "BoltzTraP2, band interpolation and Boltzmann transport, 5 runs (12 atoms, 20 bands): from 2 s (40 irreducible k-points) to 25 s (1,926 irreducible k-points) on 4 vCPUs (AMD EPYC), summing to 42 s.", "Together these used 7.3 vCPU-hours."]}}